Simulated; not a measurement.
{"formula": "Sr4MnRuO8", "space_group": "Cmmm", "property": "magnetic ground state among collinear orders", "method": {"name": "r²SCAN+U (U = 1.7 eV on Mn)", "program": "dft", "known_error": "On oxides and halides with a U in our tests, it told rightly whether a magnet has a net moment or is an antiferromagnet in 158 of 184, missed measured ordered moments by 0.3 μB on average, and gave an order to 10 of 11 that really have none. Its competing phases and elements may have used one too. Put on one zero, their energies agreed within 0.13 meV per atom in nine of ten, but about one magnetic run in fifty ended in another state."}, "notes": ["The moments are spins alone, and a site's is that within a sphere whose radius is about 0.4 of its atom's shortest bond. That holds only a third to three quarters of a 4d or 5d ion's spin.", "A label such as O1 counts that element's sites, in the structure's order."], "caution": "Some of these results are doubtful; see the notes after them.", "values": {"magnetic_order": "antiferromagnetic", "kind_of_order_is_decided_in_this_method": false, "net_moment_μB_per_formula_unit": 0.0, "site_moments_μB": {"Mn": [3.32, -3.32], "Ru": [1.46, -1.46], "O1": [0.05, -0.05], "O2": [0.08, -0.08], "O3": [0.11, -0.11]}, "list_of_orders": [{"order": "spins opposed in half of the Mn–Ru pairs at 3.94 Å, all of the Mn–Mn pairs at 5.57 Å and half at 6.78 Å", "energy_meV_per_magnetic_atom": -9.4}, {"order": "the ground state's order (spins opposed in all of the Mn–Ru pairs at 3.94 Å, none of the Mn–Mn pairs at 5.57 Å and all at 6.78 Å)", "energy_meV_per_magnetic_atom": -7.3}, {"order": "Mn opposed to Ru (spins opposed in all of the Mn–Ru pairs at 3.94 Å, none of the Mn–Mn pairs at 5.57 Å and none at 6.78 Å)", "energy_meV_per_magnetic_atom": -7.0}, {"order": "parallel spins", "energy_meV_per_magnetic_atom": 0}]}, "structure": {"cell": {"a": 5.573, "b": 12.382, "c": 5.572}, "sites": [["Sr", "4i", 0, 0.3553, 0], ["Sr", "4j", 0, 0.1423, 0.5], ["Mn", "2a", 0, 0, 0], ["Ru", "2c", 0.5, 0, 0.5], ["O", "4i", 0, 0.1567, 0], ["O", "4j", 0, 0.3391, 0.5], ["O", "8o", 0.2559, 0, 0.256]], "relaxed_in": "r²SCAN+U (U = 1.7 eV on Mn)", "starting_structure": "a calculated one from the Materials Project"}, "ground_state": {"method": "r²SCAN+U", "program": "dft", "energy_above_hull_meV_per_atom": 0}, "notes_on_the_results": {"notes": ["By their coarse meshes of k-points, the list's energies can be several meV off.", "The magnetic order is undecided, since the lowest states are too close to rank with confidence. One of them has a net moment of 1.0 μB per formula unit, and the values are for another. Spins are opposed in all of the Mn–Ru pairs at 3.94 Å and in none of the Mn–Mn pairs at 5.57 Å. The spins form alternating (100) layers, 2.8 Å apart. The pairs that O bridges at over 140° are Mn–O–Ru at 3.94 Å (180°), all opposed.", "This is the lowest state found from eight collinear starts. The list's distances and energies, per Mn or Ru atom, are from rougher runs with fewer k-points, on the structure relaxed from parallel spins. With the two compared states relaxed and with the full k-points, this state lies 21 meV per Mn or Ru atom below parallel spins. The order that is lowest in the list has no final run to set against this one, so the pattern of the opposed spins is in doubt. The gap depends on the order: in r²SCAN+U and on the same k-points, another state, with a net moment of 1.0 μB per formula unit, has a gap that is 0.10 eV narrower. The list leaves out further states, from −5.2 up. In the list, the states at −9.4 and 0 are metals.", "The electrons with a U may settle in several states, and this is the lowest that a search found in this cell.", "The crystal has moments on Ru, which has no U, and in our tests on such compounds the gap in r²SCAN+U was typically a third of HSE06's.", "The ground state leaves out spin–orbit coupling, which is strong on Ru, and can change or remove the moments, and with them the order and any gap."]}}